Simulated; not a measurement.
{"series": "Zr(CH3)2(Cp)* → Zr(CH3)2* + (Cp)* (Cp is cyclopentadienyl, C5H5), on the clean faces of conductors", "what_changes": "the face", "about": "These values are gathered from the members' own records, and the series may have further members that aren't given here. A pair of members is compared in the methods that have both. The methods disagree on it if two put it in opposite orders, each by more than any stated margin, and it's otherwise too close to tell if one is within that margin. Signs are counted likewise. A percentage is null where the mean size is within the margin. Agreement between methods doesn't show that they're right.", "quantities": [{"quantity": "the reaction's energy, in eV", "methods_and_checks": ["Plane-wave PAW DFT. rev-vdW-DF2 made the structures and vibrations, from starts that learned potentials proposed, and r²SCAN+rVV10, optB88-vdW and RPBE are single points on those structures. optB88-vdW is close kin to rev-vdW-DF2, so their agreement shows little, and RPBE has no dispersion, so it binds large fragments too weakly. A star marks what is adsorbed. Each fragment is alone in its cell on a clean face, where a film that grows is crowded and rough. Energies are electronic, with no zero-point energy unless they say so. Against 9 binding energies of H, O and small molecules on Ru, Rh and Ir, derived from measurements, the mean absolute error was 0.33 eV (29% of the mean size) in rev-vdW-DF2, 0.49 (43%) in r²SCAN+rVV10, 0.33 (29%) in optB88-vdW and 0.29 (25%) in RPBE. In rev-vdW-DF2, all of them were too strong. RPBE's error is mostly that of NH₃ and two alkanes, which it binds too weakly or not at all. In rev-vdW-DF2, 7 differences between them of over 0.2 eV (0.61 on average) were 25% off, and 100% had the right sign. So rev-vdW-DF2 missed our pass mark (0.2 eV and 25%, with differences under 50% off and 85% right in sign). Trends between faces are barely tested. No measured case had a halogen, a precursor or a large ligand, or was on Mo or a compound. In all 26 whole reactions that were checked against tabulated enthalpies (of metal halides, carbonyls and RuO₄), all four methods put the way from the gaseous precursor to the film too far uphill, by a mean 1.6 to 1.9 eV a molecule (47% to 57% of the mean size). Their spread doesn't show this error, and how it's shared among the steps is unknown."], "members": [{"member": "D0₂₃-ZrAl₃(110)", "rev-vdW-DF2": 0.67, "r²SCAN+rVV10": 0.69, "optB88-vdW": 0.66, "RPBE": 0.52}, {"member": "ZrSi₂(021)", "rev-vdW-DF2": 0.76, "r²SCAN+rVV10": 0.88, "optB88-vdW": 0.82, "RPBE": 0.91}], "agreement": {"margin": 0.05, "all methods but RPBE": {"on_each_member's_sign": {"agree": 2, "disagree": 0}, "on_each_pair's_order": {"agree": 1, "disagree": 0}}, "all methods": {"on_each_member's_sign": {"agree": 2, "disagree": 0}, "on_each_pair's_order": {"agree": 1, "disagree": 0}}, "r²SCAN+rVV10 against rev-vdW-DF2": {"on_each_member's_sign": {"agree": 2, "disagree": 0}, "on_each_pair's_order": {"agree": 1, "disagree": 0}, "mean_difference": 0.07, "mean_absolute_difference_as_percent_of_the_mean_size": 9.8, "mean_absolute_difference_in_changes_between_members_as_percent_of_their_mean_size": 111.1}, "optB88-vdW against rev-vdW-DF2": {"on_each_member's_sign": {"agree": 2, "disagree": 0}, "on_each_pair's_order": {"agree": 1, "disagree": 0}, "mean_difference": 0.025, "mean_absolute_difference_as_percent_of_the_mean_size": 4.9, "mean_absolute_difference_in_changes_between_members_as_percent_of_their_mean_size": 77.8}, "RPBE against rev-vdW-DF2": {"on_each_member's_sign": {"agree": 2, "disagree": 0}, "on_each_pair's_order": {"agree": 1, "disagree": 0}, "mean_difference": 0.0, "mean_absolute_difference_as_percent_of_the_mean_size": 21.0, "mean_absolute_difference_in_changes_between_members_as_percent_of_their_mean_size": 333.3}}}, {"quantity": "the barrier, as the rise from the reactants to the highest of them, the top and the products, in eV", "methods_and_checks": ["Plane-wave PAW DFT. rev-vdW-DF2 made the structures and vibrations, from starts that learned potentials proposed, and r²SCAN+rVV10, optB88-vdW and RPBE are single points on those structures. optB88-vdW is close kin to rev-vdW-DF2, so their agreement shows little, and RPBE has no dispersion, so it binds large fragments too weakly. A star marks what is adsorbed. Each fragment is alone in its cell on a clean face, where a film that grows is crowded and rough. Energies are electronic, with no zero-point energy unless they say so. Against 15 barriers of small molecules on Ru, Rh, Ir and NiAl, derived from measurements (three are those of functionals that match molecular beams, one of them RPBE), the mean absolute error was 0.41 eV (46% of the mean size) in rev-vdW-DF2, 0.50 (55%) in r²SCAN+rVV10, 0.35 (39%) in optB88-vdW and 0.16 (18%) in RPBE. On average rev-vdW-DF2 put the 7 from the gas 0.56 eV (77%) too low, the 5 splittings on the surface 0.29 eV (31%) too low and the 3 recombinations 0.28 eV (22%) too high. In rev-vdW-DF2, 29 differences between them of over 0.2 eV (0.87 on average) were 58% off, and 86% had the right sign. So rev-vdW-DF2 missed our pass mark (0.2 eV and 25%, with differences under 50% off and 85% right in sign). RPBE met it. Trends between faces are barely tested. No measured case had a halogen, a precursor or a large ligand, or was on Mo or a silicide. In all 26 whole reactions that were checked against tabulated enthalpies (of metal halides, carbonyls and RuO₄), all four methods put the way from the gaseous precursor to the film too far uphill, by a mean 1.6 to 1.9 eV a molecule (47% to 57% of the mean size). Their spread doesn't show this error, and how it's shared among the steps is unknown."], "members": [{"member": "D0₂₃-ZrAl₃(110)", "rev-vdW-DF2": 1.98, "r²SCAN+rVV10": 2.09, "optB88-vdW": 1.95, "RPBE": 1.81}, {"member": "ZrSi₂(021)", "note": "On the lowest proposed path DFT couldn't converge this step's saddle, so the barrier is only an estimate, which may be too high or too low.", "rev-vdW-DF2": 1.96, "r²SCAN+rVV10": 2.21, "optB88-vdW": 1.95, "RPBE": 2.06}], "agreement": {"margin": 0.05, "all methods but RPBE": {"on_each_member's_sign": {"agree": 2, "disagree": 0}, "on_each_pair's_order": {"agree": 0, "disagree": 0, "too_close_to_tell": 1}}, "all methods": {"on_each_member's_sign": {"agree": 2, "disagree": 0}, "on_each_pair's_order": {"agree": 0, "disagree": 0, "too_close_to_tell": 1}}, "r²SCAN+rVV10 against rev-vdW-DF2": {"on_each_member's_sign": {"agree": 2, "disagree": 0}, "on_each_pair's_order": {"agree": 0, "disagree": 0, "too_close_to_tell": 1}, "mean_difference": 0.18, "mean_absolute_difference_as_percent_of_the_mean_size": 9.1, "mean_absolute_difference_in_changes_between_members_as_percent_of_their_mean_size": null}, "optB88-vdW against rev-vdW-DF2": {"on_each_member's_sign": {"agree": 2, "disagree": 0}, "on_each_pair's_order": {"agree": 0, "disagree": 0, "too_close_to_tell": 1}, "mean_difference": -0.02, "mean_absolute_difference_as_percent_of_the_mean_size": 1.0, "mean_absolute_difference_in_changes_between_members_as_percent_of_their_mean_size": null}, "RPBE against rev-vdW-DF2": {"on_each_member's_sign": {"agree": 2, "disagree": 0}, "on_each_pair's_order": {"agree": 0, "disagree": 0, "too_close_to_tell": 1}, "mean_difference": -0.035, "mean_absolute_difference_as_percent_of_the_mean_size": 6.9, "mean_absolute_difference_in_changes_between_members_as_percent_of_their_mean_size": null}}}]}